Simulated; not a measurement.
{"formula": "Cs3CaCe3S8", "space_group": "R-3m", "property": "magnetic moments under pressure", "method": {"name": "r²SCAN+rVV10, from cells of slightly less and more volume with the shape and atoms relaxed, at 0 K", "program": "dft", "known_error": "In our tests of r²SCAN on three strongly magnetic metals, the net moment's fall with pressure was within 12% of the measured one in two of them, but three times too small in YFe₂, and in 29 crystals whose d ln m/d ln V was 1 or more, another meta-GGA found no magnetic order in half, and typically differed by a factor of two in the rest."}, "notes": ["The remaining notes are on the crystal's structure and ground state.", "r²SCAN leaves the 4f electron of trivalent Ce at the Fermi level, which can make an insulator a metal. A partly filled 4f shell has several states in r²SCAN, and a calculation can end in one that is up to 0.1 eV per atom above the lowest.", "r²SCAN+rVV10 can give a metal moments that are too large, or that the real one lacks, and can choose the wrong order."], "caution": "Some of these results are doubtful; see the notes after them.", "structure": {"cell": {"a": 8.242, "c": 24.191}, "sites": [["Cs", "9d", 0.5, 0, 0.5], ["Ca", "3a", 0, 0, 0], ["Ce", "9e", 0.5, 0, 0], ["S", "6c", 0, 0, 0.2717], ["S", "18h", 0.1617, 0.8383, 0.6067]], "relaxed_in": "r²SCAN+rVV10", "starting_structure": "a calculated one from the Alexandria database"}, "values": {"log_moment_slope_with_log_volume": 0.42, "hydrostatic_bulk_modulus_GPa": 37.0}, "ground_state": {"method": "r²SCAN+rVV10", "program": "dft", "energy_above_hull_meV_per_atom": 35, "magnetic_order": "antiferromagnetic", "kind_of_order_is_decided_in_this_method": false}, "notes_on_the_results": {"notes": ["With 2% less and more volume (steps of 0.02 in ln V), and the shape and atoms relaxed, in the same magnetic order, the pressure changes by +0.78 and −0.70 GPa, which is a bulk modulus of 37.0 GPa. Each 1% of volume changes a by 0.30% and c by 0.41%.", "The integral of the spin density's size, which is 0.09 μB per atom, changes by −0.83% when squeezed and by +0.85% when stretched, so d ln m/d ln V is 0.42.", "Its elastic constants didn't settle whether the structure is mechanically stable, and these results are for it with its symmetry kept.", "The remaining notes are on the crystal's structure and ground state.", "The magnetic order is undecided, since the lowest states are too close to rank with confidence.", "The ground state's Fermi level lies less than 0.1 eV above a gap of about 1.1 eV, with 2 electrons between them for every 30 atoms, and less than 0.1 eV below a gap of about 0.4 eV, with 4 holes between them for every 30 atoms."]}, "run_times": {"this_property": ["r²SCAN+rVV10 relaxation in a fixed cell, 5 runs (30 atoms, 100 k-points, spin-polarised): from 2.2 min to 4.5 min (both of those: 3 steps) on 16 vCPUs, summing to 15 min."]}}